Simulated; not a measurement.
{"formula": "Y3RuPt2In2Sn", "space_group": "Amm2", "property": "plasma frequency and Fermi velocity", "method": {"name": "r²SCAN", "program": "The DFT code and BoltzTraP2 26.3.1", "known_error": "In our tests on 28 metals, its plasma frequencies missed the measured ones by 13% in the median and were mostly too high, most of all in the magnets Fe and FeSn, at 1.7 and 2.6 times the measured."}, "notes": ["BoltzTraP2 interpolated the bands from 1063 irreducible k-points. The sums over the Fermi surface are at 300 K, without spin–orbit coupling. The plasma frequency is Drude's, unscreened. All electrons are taken to have one mean free path λ, which isn't calculated. Correlations that make electrons heavier are left out.", "These are the figures of the magnetic order that is given, and can change much with that order.", "The remaining notes are on the crystal's structure and ground state.", "The magnetic orders were compared without spin–orbit coupling, which is strong on Ru, and can change which is lowest.", "r²SCAN can give a metal moments that are too large, or that the real one lacks, and can choose the wrong order."], "caution": "The crystal's structure or ground state is in some doubt; see the notes after the results.", "structure": {"cell": {"a": 3.724, "b": 13.394, "c": 7.729}, "sites": [["Y", "2a", 0, 0, 0], ["Y", "4d", 0, 0.2006, 0.3965], ["Ru", "2a", 0, 0, 0.5891], ["Pt", "4e", 0.5, 0.1666, 0.0981], ["In", "4e", 0.5, 0.1309, 0.7294], ["Sn", "2b", 0.5, 0, 0.3351]], "relaxed_in": "r²SCAN", "starting_structure": "a calculated one from the Open Quantum Materials Database"}, "values": {"plasma_frequency_eV": 2.88, "rms_fermi_velocity_1e5_m_per_s": 3.33, "resistivity_times_mean_free_path_1e-16_ohm_m2": 22.5, "lowest_plasma_frequency_eV": 2.57, "highest_plasma_frequency_eV": 3.19, "resistivity_times_mean_free_path_along_best_axis_1e-16_ohm_m2": 16.2, "resistivity_times_mean_free_path_along_worst_axis_1e-16_ohm_m2": 31.0}, "ground_state": {"method": "r²SCAN", "program": "dft", "energy_above_hull_meV_per_atom": 10, "magnetic_order": "antiferromagnetic", "kind_of_order_is_decided_in_this_method": false}, "notes_on_the_results": {"notes": ["The plasma frequency is 3.19 eV along a, 2.85 along b and 2.57 along c, with a root mean square of 2.88. On their own k-mesh, these sums have 0.62 states per eV and atom at the Fermi level.", "The resistivity times λ is 16.2 × 10⁻¹⁶ Ω m² along a, 25.3 along b and 31.0 along c, with a harmonic mean of 22.5.", "The remaining notes are on the crystal's structure and ground state.", "The magnetic order is undecided, since the lowest states are too close to rank with confidence."]}, "run_times": {"this_property": ["r²SCAN single point with band energies, 9 runs (18 atoms, 264 k-points, spin-polarised): from 79 s (bands at 60 k-points) to 4.2 min (bands at 320 k-points) on 16 vCPUs (AMD EPYC), summing to 26 min.", "BoltzTraP2, band interpolation and Boltzmann transport, 4 runs (18 atoms, 24 bands): from 5 s (60 irreducible k-points) to 13 s (1,063 irreducible k-points) on 4 vCPUs (AMD EPYC), summing to 32 s.", "Together these used 7.1 vCPU-hours."]}}